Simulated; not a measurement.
{"formula": "CaAg", "space_group": "Pnma", "property": "electric field gradients and quadrupole couplings", "method": {"name": "r²SCAN", "program": "dft", "known_error": "In our tests on 74 crystals, 83 quadrupole couplings of various elements lay typically 10% from the measured ones, and within 25% four times in five, though small ones can be far off."}, "notes": ["The gradients are for atoms at rest. Vzz is the tensor's principal value of largest size. A coupling is the size of eQVzz/h, for the isotope's tabulated quadrupole moment Q (Stone, IAEA, INDC(NDS)-0833, 2021)."], "caution": "Some of these results are doubtful; see the notes after them.", "structure": {"cell": {"a": 7.678, "b": 4.636, "c": 6.01}, "sites": [["Ca", "4c", 0.1795, 0.25, 0.1333], ["Ag", "4c", 0.0354, 0.25, 0.6301]], "relaxed_in": "r²SCAN", "starting_structure": "a calculated one from the Alexandria database"}, "values": {"sites": {"Ca": {"Vzz_1e21_V_per_m2": -1.18, "asymmetry": 0.91, "Vzz_axis": "towards a neighbouring Ag", "isotope": "43Ca", "quadrupole_coupling_size_MHz": 1.17, "highest_NQR_line_MHz": 0.228}, "Ag": {"Vzz_1e21_V_per_m2": 4.77, "asymmetry": 0.82}}}, "ground_state": {"method": "r²SCAN", "program": "dft", "energy_above_hull_meV_per_atom": 0, "magnetic_order": "none"}, "notes_on_the_results": {"notes": ["At Ag, a coarser mesh of k-points may change the gradient by up to a quarter, or by 0.04 × 10²¹ V/m² where it is small.", "Where the asymmetry is near 1, Vzz's sign and axis say little."]}, "run_times": {"this_property": ["r²SCAN single point with electric field gradients, 2 runs (8 atoms): 12 s (840 k-points) and 24 s (1,820 k-points) on 16 vCPUs (AMD EPYC)."]}}